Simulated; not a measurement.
{"formula": "TbRhSn", "space_group": "P-62m", "property": "vacancy", "of": {"defect": "Rh vacancy", "site": ["Rh", "2d", "1/3", "2/3", 0.5], "charge": 0}, "method": {"name": "r²SCAN supercell, relaxed in a fixed cell", "program": "our DFT code", "known_error": "In 25 pure metals the vacancy's energy was 0.3 eV from the measured one on average and up to 1.1 eV off; no alloy or metallic compound was checked, and of magnetic compounds only two oxides, whose O vacancies were 0.3 and 0.9 eV too high."}, "notes": ["It is in a supercell of 54 atoms that repeats every 10.8 Å.", "The 4f electrons of Tb are held in the core, so their moments are left out, and their number can't change beside a vacancy.", "In the compound the chemical potential of Rh is at most its element's, and wherever it is lower, the vacancy costs less by as much.", "An element's sites are numbered in the order in which the structure lists them.", "The values leave out spin–orbit coupling.", "The remaining notes are on the crystal's structure and ground state.", "Tb is calculated as trivalent, with its 4f electrons held in the core, so their moment and levels are left out. Its PAW file is pslibrary's, regenerated with an added f projector that was set by agreement with VASP.", "The ground state's values with spin–orbit coupling are our DFT code's without it, plus the changes that VASP finds in r²SCAN, since our DFT code can't add it with our PAW files that hold 4f electrons in the core."], "caution": "The crystal's structure or ground state is in some doubt; see the notes after the results.", "values": {"formation_energy_with_its_atom_put_in_its_element_eV": 1.7, "the_same_with_no_atom_moved_eV": 1.76, "element_as": "fcc Rh (space group Fm-3m)", "change_of_net_moment_without_4f_moments_muB": 0.0}, "structure": {"cell": {"a": 7.524, "c": 3.852}, "sites": [["Tb", "3f", 0.4072, 0, 0], ["Rh", "1a", 0, 0, 0], ["Rh", "2d", "1/3", "2/3", 0.5], ["Sn", "3g", 0.7399, 0, 0.5]], "relaxed_in": "r²SCAN", "starting_structure": "a calculated one from the Materials Project"}, "ground_state": {"method": "r²SCAN", "program": "our DFT code", "energy_above_hull_meV_per_atom": 0, "magnetic_order_without_4f_moments": "none"}, "notes_on_the_results": {"notes": ["Of the sites that DFT relaxed, the cheapest is Rh2.", "Relaxing moves the nearest atoms: 3 Sn by 0.01 Å outwards; 6 Tb by 0.04 Å outwards.", "A learned potential (PET-OMat) gave DFT its first guesses, and found no other low minimum by pushing the atoms around this vacancy. Also relaxed: Rh1, 0.13 eV higher (its largest move is Rh's 0.19 Å).", "The remaining notes are on the crystal's structure and ground state.", "Learned potentials relaxed some other structures of this formula and put them higher, and DFT didn't calculate them, so one may still be lower."]}, "run_times": {"this_property": ["The learned potential PET-OMat, relaxations of a supercell with a vacancy (53 atoms, 2 defect positions): 42 s on 16 vCPUs (AMD EPYC).", "Our DFT code, r²SCAN relaxation in a fixed cell, 3 runs (3×3×3 k-mesh): from 65 s (54 atoms, 5 steps) to 1.9 min (53 atoms, 4 steps) on 16 vCPUs (Intel Xeon), summing to 4.2 min.", "Our DFT code, r²SCAN single point, 8 runs (53 atoms): from 38 s (3×3×3 k-mesh) to 4.0 min (175 k-points) on 16 vCPUs, summing to 13 min.", "Our DFT code, r²SCAN single point, 2 runs (9 atoms): 22 s (162 k-points) and 2.5 min (1,050 k-points) on 4 vCPUs.", "Together these used 5.0 vCPU-hours.", "Its runs, timed or not, include those on the perfect crystal, but not any shared ones behind its element's energy."]}}